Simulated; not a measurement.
{"formula": "AgPb(BF4)F2", "space_group": "P1", "property": "spin–orbit splittings at the band edges", "method": {"name": "r²SCAN with spin–orbit coupling", "program": "dft", "known_error": "In our tests on 11 semiconductors with no atom heavier than tellurium, r²SCAN's split-off energies were typically 5% under the measured ones (in Carrier and Wei, arXiv:cond-mat/0403409), while its gaps are usually too narrow, and its spin splittings have had only one test against measurement (Sakano et al., arXiv:1205.3005)."}, "notes": ["The bands, and so the gap, were made self-consistent with spin–orbit coupling, with no atom moved.", "Coordinates of k are in the reciprocal axes of the conventional cell.", "The remaining notes are on the crystal's structure and ground state.", "r²SCAN+rVV10 puts Cu's and Ag's filled d levels too high, so such a compound's gap is typically 1 to 2 eV too narrow, and can close.", "With spin–orbit coupling a gap in r²SCAN+rVV10 is usually too narrow, so it needn't be nearer the real one than the gap without."], "values": {"r²SCAN_gap_without_the_coupling_eV": 3.61, "r²SCAN_gap_with_the_coupling_eV": 3.32, "valence_top_at": "near k = (0.15, −0.49, 0.02)", "conduction_bottom_at": "near k = (0, 0.19, −0.37)", "valence_spin_splitting_meV": 18, "conduction_spin_splitting_meV": 330}, "structure": {"cell": {"a": 4.401, "b": 4.971, "c": 6.885, "alpha": 68.86, "beta": 72.73, "gamma": 89.51}, "sites": [["Ag", "1a", 0, 0, 0], ["Pb", "1a", 0.7179, 0.2703, 0.4635], ["B", "1a", 0.5657, 0.5317, 0.9497], ["F", "1a", 0.138, 0.173, 0.6233], ["F", "1a", 0.3457, 0.4394, 0.1617], ["F", "1a", 0.5199, 0.3491, 0.8452], ["F", "1a", 0.5281, 0.8172, 0.8305], ["F", "1a", 0.7761, 0.8706, 0.3595], ["F", "1a", 0.8749, 0.5197, -0.0319]], "relaxed_in": "r²SCAN+rVV10", "starting_structure": "a calculated one from the Alexandria database"}, "ground_state": {"method": "r²SCAN+rVV10", "program": "dft", "energy_above_hull_meV_per_atom": 60, "magnetic_order": "none"}, "notes_on_the_results": {"notes": ["Without the coupling, neither edge is a threefold level that lies clear of the other bands, so no split-off energy is given.", "Spins at the valence edge: the band's two branches lie 18 meV apart, with their spins roughly along [2 −3 −1]. The edge is a valley away from the k-points at which time reversal makes them meet, so it has no linear coefficient.", "Spins at the conduction edge: the band's two branches lie 326 meV apart, with their spins along [1 0 0]. The edge is a valley away from the k-points at which time reversal makes them meet, so it has no linear coefficient. Of such points the band comes nearest to the edge at the zone-boundary point k = (0, 0, 0.5), 70 meV higher, near which its branches part by 2αk, with α of 0.64 eV Å roughly along [1 −3 −1], 0.53 roughly along [1 0 0], and next to nothing at right angles to both."]}, "run_times": {"this_property": ["r²SCAN single point (9 atoms, 84 k-points): 18 s on 4 vCPUs (Intel Xeon).", "r²SCAN single point (9 atoms, 330 k-points): 14 s on 16 vCPUs (Intel Xeon).", "r²SCAN single point with band energies (9 atoms, 84 k-points, bands at 261 k-points): 12 s on 16 vCPUs (Intel Xeon).", "r²SCAN single point with band energies (9 atoms, 84 k-points, bands at 44 k-points): 18 s on 4 vCPUs (Intel Xeon).", "r²SCAN+SOC single point with band energies (9 atoms, 84 k-points, with a search for the band edges over many further k-points): 28 s on 16 vCPUs (Intel Xeon).", "Together these used 17 vCPU-minutes."]}}